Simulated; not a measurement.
{"formula": "C7H15NO10Zn", "space_group": "P-1", "property": "relaxed structure and formation energy", "method": {"name": "r²SCAN+rVV10", "program": "dft", "known_error": "On molecular and organic crystals with hydrogen in our tests, none with a Hubbard U, it put 14 formation energies 0.1 eV per atom below their measured enthalpies, and made volumes 5% too small, on average. Its competing phases and elements may have used any of our builds. Put on one zero, their energies agreed within 0.13 meV per atom in nine of ten, but about one magnetic run in fifty ended in another state."}, "notes": ["The hull is built from a list of measured and predicted phases of these elements, in the same method. Most of those were relaxed by a learned potential and then loosely by DFT, which in a few left the potential's cell as it was.", "The formation energy leaves out zero-point energy, which matters with so much hydrogen.", "The cohesive energy is relative to free atoms, and not to free molecules.", "An organic compound can lie far above the hull and still keep, since its bonds change only over high barriers.", "The groups are judged by their atoms' distances, and leave out bonds to metals.", "A label such as H1 counts that element's sites, in the structure's order.", "The formation energy is relative to N₂ molecules, H₂ molecules, hcp Zn, graphite and O₂ molecules.", "Our list of phases has no other structure of this formula, so none was compared.", "In a crystal of molecules, the gap in r²SCAN+rVV10 was typically 35 to 45% narrower than by G₀W₀ in our tests."], "structure": {"cell": {"a": 6.729, "b": 8.153, "c": 11.359, "alpha": 107.75, "beta": 98.26, "gamma": 101.61}, "sites": [["N", "2i", 0.0809, 0.3638, 0.236], ["H", "2i", 0.0152, 0.2666, 0.7622], ["H", "2i", -0.0003, 0.7001, 0.9575], ["H", "2i", -0.001, 0.7193, 0.3717], ["H", "2i", 0.1092, 0.8721, 0.5901], ["H", "2i", 0.2671, 0.555, 0.0325], ["H", "2i", 0.274, 0.7624, 0.1071], ["H", "2i", 0.301, 0.2966, 0.9416], ["H", "2i", 0.3234, 0.0673, 0.8032], ["H", "2i", 0.3358, 0.4151, 0.8553], ["H", "2i", 0.3604, 0.09, 0.2807], ["H", "2i", 0.3536, 0.5074, 0.6889], ["H", "2i", 0.3892, 0.1461, 0.5378], ["H", "2i", 0.4896, 0.3482, 0.1775], ["H", "2i", 0.4918, 0.0517, 0.6222], ["H", "2i", 0.4792, 0.7607, 0.5967], ["Zn", "2i", 0.308, 0.6108, 0.2851], ["C", "2i", 0.0302, 0.7421, 0.8785], ["C", "2i", 0.0534, 0.3158, 0.3366], ["C", "2i", 0.0912, 0.838, 0.6735], ["C", "2i", 0.1753, 0.9013, 0.8979], ["C", "2i", 0.1892, 0.4398, 0.4618], ["C", "2i", 0.2083, 0.9471, 0.7924], ["C", "2i", 0.2844, 0.0247, 0.0294], ["O", "2i", 0.0833, 0.7604, 0.3178], ["O", "2i", 0.169, 0.4021, 0.559], ["O", "2i", 0.2385, 0.3725, 0.9031], ["O", "2i", 0.2922, 0.649, 0.116], ["O", "2i", 0.2674, 0.9687, 0.1201], ["O", "2i", 0.3155, 0.577, 0.4614], ["O", "2i", 0.3822, 0.1797, 0.0406], ["O", "2i", 0.4167, 0.1246, 0.3723], ["O", "2i", 0.4444, 0.1604, 0.6256], ["O", "2i", 0.462, 0.5261, 0.7643]], "relaxed_in": "r²SCAN+rVV10", "before_relaxation": {"source": "a measured one from the Crystallography Open Database", "space_group": "P-1", "cell": {"a": 7.086, "b": 8.332, "c": 11.449, "alpha": 107.14, "beta": 99.42, "gamma": 102.75}, "sites": [["N", "2i", 0.082, 0.3598, 0.2366], ["H", "2i", 0.003, 0.272, 0.749], ["H", "2i", 0.007, 0.713, 0.9453], ["H", "2i", 0.016, 0.725, 0.367], ["H", "2i", 0.105, 0.861, 0.6], ["H", "2i", 0.263, 0.569, 0.0439], ["H", "2i", 0.282, 0.7405, 0.11], ["H", "2i", 0.299, 0.31, 0.939], ["H", "2i", 0.305, 0.042, 0.804], ["H", "2i", 0.337, 0.406, 0.868], ["H", "2i", 0.374, 0.086, 0.2918], ["H", "2i", 0.385, 0.507, 0.6999], ["H", "2i", 0.408, 0.163, 0.5553], ["H", "2i", 0.48, 0.368, 0.189], ["H", "2i", 0.491, 0.073, 0.625], ["H", "2i", 0.496, 0.7774, 0.603], ["Zn", "2i", 0.3029, 0.6035, 0.2852], ["C", "2i", 0.0288, 0.7467, 0.8777], ["C", "2i", 0.0547, 0.3145, 0.337], ["C", "2i", 0.0875, 0.8355, 0.6734], ["C", "2i", 0.1721, 0.9015, 0.8971], ["C", "2i", 0.1899, 0.4393, 0.4624], ["C", "2i", 0.2029, 0.9441, 0.792], ["C", "2i", 0.2842, 0.0222, 0.0294], ["O", "2i", 0.0853, 0.7467, 0.3176], ["O", "2i", 0.1723, 0.4032, 0.5588], ["O", "2i", 0.2507, 0.3746, 0.9054], ["O", "2i", 0.2672, 0.6398, 0.1152], ["O", "2i", 0.2747, 0.9619, 0.1167], ["O", "2i", 0.3114, 0.5733, 0.4608], ["O", "2i", 0.3744, 0.1752, 0.0419], ["O", "2i", 0.422, 0.1226, 0.3703], ["O", "2i", 0.4597, 0.1672, 0.6286], ["O", "2i", 0.4781, 0.5262, 0.7626]]}}, "values": {"formation_energy_eV_per_atom": -0.84, "energy_above_hull_meV_per_atom": 84, "cohesive_energy_eV_per_atom": 4.49, "band_gap_eV": 3.39, "gap_is_direct": false, "least_direct_gap_eV": 3.4, "density_g_per_cm3": 1.98, "volume_Å3_per_atom": 8.34, "magnetic_order": "none", "covalent_groups_of_non_metals_per_formula_unit": {"C7H3NO4": 1, "H2O": 6}, "dimensions_of_bonding": 0, "is_polar": false, "nearest_neighbours_Å": {"H–O": 0.98, "H–C": 1.08, "C–O": 1.25, "N–C": 1.33, "C–C": 1.38, "Zn–O": 2.03}, "neighbours": {"N": "2 C at 1.33 and 1.34 Å (119° apart) and 1 Zn at 2.13 Å", "H1, H3, H7, H9, H12 and H15": "1 O at 0.98 Å, facing 1 O at 1.77 to 1.87 Å (O–H···O 147 to 167°)", "H2, H4 and H8": "1 C at 1.08 Å", "H5, H6, H10, H11, H13 and H14": "1 O at 0.99 Å, facing 1 O at 1.65 to 1.74 Å (O–H···O 157 to 176°)", "Zn": "5 O (1 at 2.03, 2 at 2.10 and 2 at 2.13 Å) and 1 N at 2.13 Å [ZnO₅N octahedron, angles 78 to 102°]", "C1": "1 H at 1.08 Å, 1 N at 1.33 Å and 1 C at 1.39 Å (N–C–C 122°)", "C2": "1 N at 1.34 Å and 2 C at 1.39 and 1.50 Å", "C3 and C6": "1 H at 1.08 Å and 2 C at 1.38 to 1.39 Å (C–C–C 118 to 119°)", "C4": "3 C (2 at 1.39 and 1 at 1.50 Å)", "C5 and C7": "2 O at 1.25 to 1.26 Å (124 to 125° apart) and 1 C at 1.50 Å", "O1, O4, O9 and O10": "2 H at 0.98 to 0.99 Å (105 to 113° apart) and 1 Zn at 2.03 to 2.13 Å", "O2, O5 and O7": "1 C at 1.25 to 1.26 Å", "O3 and O8": "2 H at 0.98 to 0.99 Å (107 to 110° apart)", "O6": "1 C at 1.26 Å and 1 Zn at 2.10 Å (C–O–Zn 116°)"}, "lowest_mixture_of_other_formulas": [{"formula": "H2O", "space_group": "R-3", "share_of_atoms": 0.419, "formation_energy_eV_per_atom": -1.067, "structure_is_from": "the Materials Project"}, {"formula": "(NH4)4(CO3)(HCO3)2·H2O", "space_group": "Fmm2", "share_of_atoms": 0.272, "formation_energy_eV_per_atom": -0.915, "structure_is_from": "the Materials Project"}, {"formula": "C", "share_of_atoms": 0.162}, {"formula": "ZnCO3", "space_group": "R-3c", "share_of_atoms": 0.096, "formation_energy_eV_per_atom": -1.623, "structure_is_from": "the Materials Project"}, {"formula": "Zn7(CO3)2(OH)10", "space_group": "C2/c", "share_of_atoms": 0.051, "formation_energy_eV_per_atom": -1.403, "structure_is_from": "the Materials Project"}], "energy_above_that_mixture_meV_per_atom": 84}, "measured": ["Measured at an unlisted temperature: a = 7.086 Å, b = 8.332 Å, c = 11.449 Å, α = 107.14°, β = 99.42° and γ = 102.75° (Jin et al., Journal of Solid State Chemistry, 2013; COD 1562784). The relaxed volume is 7.1% smaller. In the measured cell, the relaxed fractional coordinates put every atom but H within 0.18 Å of its measured place, and every H within 0.24 Å. A measured place of H is often rough, above all where it was found with X-rays, which hardly see H and put it too near the atom that it is bonded to."], "notes_on_the_results": {"notes": ["DFT reaches this structure both by itself and after a learned potential has taken the relaxation's first steps. No distortion of lower symmetry was looked for, except any that an order of spins or orbitals brings, so the crystal may be unstable against one.", "Its volume ends 7% smaller than in the measured structure from which it began. The calculation leaves out thermal and zero-point expansion.", "The strongest bonds, judged by their lengths, form separate ZnC₇O₈NH₁₁ and H₂O groups, and the shortest contact between those is H–O at 1.65 Å. That joins two of one kind of part, and not parts of different kinds. Between atoms other than H it is O–O at 2.61 Å.", "No moments survive from a start with parallel spins.", "The band gap is indirect, from the zone-boundary point k = (0, 0.5, 0) to the zone-boundary point k = (0.5, −0.5, 0). The least direct gap lies at the zone-boundary point k = (0, 0.5, 0). Here k is in the reciprocal axes of the conventional cell."]}, "run_times": {"relaxation_and_ground_state": ["The learned potential PET-MAD, first guess at the structure, which DFT may not use (68 atoms): 28 s on 4 vCPUs (Intel Xeon).", "r²SCAN+rVV10 single point, 2 runs (68 atoms, 18 k-points, spin-polarised): 12 to 14 s each on 16 vCPUs (AMD EPYC).", "r²SCAN+rVV10 relaxation, 5 runs (68 atoms): from 10 s (24 k-points, 2 steps) to 39 s (18 k-points, 11 steps) on 16 vCPUs, summing to 2.0 min.", "r²SCAN+rVV10 single point with band energies, 2 runs (68 atoms, 24 k-points): 35 s (bands at 77 k-points) and 42 s (bands at 110 k-points) on 16 vCPUs (AMD EPYC).", "Together these used 61 vCPU-minutes."]}}